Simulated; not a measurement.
{"formula": "Sc6Sn2ON", "space_group": "Fm-3m", "property": "plasma frequency and Fermi velocity", "method": {"name": "r²SCAN", "program": "The DFT code and BoltzTraP2 26.3.1", "known_error": "In our tests on 28 metals, its plasma frequencies missed the measured ones by 13% in the median and were mostly too high, most of all in the magnets Fe and FeSn, at 1.7 and 2.6 times the measured."}, "notes": ["BoltzTraP2 interpolated the bands from 120 irreducible k-points. The sums over the Fermi surface are at 300 K, without spin–orbit coupling. The plasma frequency is Drude's, unscreened. All electrons are taken to have one mean free path λ, which isn't calculated. Correlations that make electrons heavier are left out."], "structure": {"cell": {"a": 8.877}, "sites": [["Sc", "24e", 0.2524, 0, 0], ["Sn", "8c", 0.25, 0.25, 0.25], ["O", "4a", 0, 0, 0], ["N", "4b", 0.5, 0.5, 0.5]], "relaxed_in": "r²SCAN", "starting_structure": "a calculated one from the Alexandria database"}, "values": {"plasma_frequency_eV": 3.47, "rms_fermi_velocity_1e5_m_per_s": 3.31, "resistivity_times_mean_free_path_1e-16_ohm_m2": 14.3}, "ground_state": {"method": "r²SCAN", "program": "dft", "energy_above_hull_meV_per_atom": 51, "magnetic_order": "none"}, "notes_on_the_results": {"notes": ["On their own k-mesh, these sums have 0.74 states per eV and atom at the Fermi level."]}, "run_times": {"this_property": ["r²SCAN single point with band energies, 2 runs (10 atoms, 7×7×7 k-mesh): 9 s (bands at 22 k-points) and 11 s (bands at 56 k-points) on 4 vCPUs (AMD EPYC).", "r²SCAN single point with band energies, 3 runs (10 atoms, 7×7×7 k-mesh): from 9 s (bands at 120 k-points) to 18 s (bands at 320 k-points) on 16 vCPUs (AMD EPYC), summing to 41 s.", "BoltzTraP2, band interpolation and Boltzmann transport, 3 runs (10 atoms, 8 bands): from 6 s (22 irreducible k-points) to 7 s (120 irreducible k-points) on 4 vCPUs (AMD EPYC), summing to 20 s.", "Together these used 14 vCPU-minutes."]}}